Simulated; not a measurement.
{"material": "amorphous SiO₂/largely crystalline HfO₂ with an oxide layer of 50% Ra and 50% Yb", "family": "dipole layers between amorphous silica and largely crystalline hafnia", "design": {"dopant": "Yb", "codopant": "Ra", "share": 50}, "added_cations_1e14_per_cm2": {"Ra": 3.63, "Yb": 3.63}, "method": "Learned potentials made this structure. NEP89 quenched the two films, and PET-MAD relaxed them, and then, with every mass set to 25 u, melted the middle of the stack at 5000 K, held it at 3200 K for 4.5 ps, cooled it to 1400 K in 9 ps and then to 100 K, and relaxed it. r²SCAN in VASP at 420 eV (PAW, Γ point, dipole correction) then relaxed it for up to 12 steps, towards 0.12 eV/Å. Atoms tagged 0 stayed where the potentials put them, and those tagged 2 moved as one body. A threshold shift is the vacuum step of a blank, which is the same stack with a layer of HfO₂, less this stack's. The learned potential is poor for open 4f shells, so it melted Lu in place of Yb, and only the DFT relaxation tells the two apart. There Yb is trivalent, with its 4f electrons held in the core, so their levels are left out of the gap. Our DFT code has no PAW file of Eu, Gd or Yb with 4f in the core, so VASP calculated these cells. The undoped ones are our DFT code's.", "check_against_measurements": "This method missed its check: for six elements, differences between mean shifts were 0.32 V off, where 0.25 was allowed and predicting no change gives 0.44. That supports a large change's direction, and not its size. The other quantities are unchecked. No measured shift was compared for Ra. No measured shift was compared for Yb.", "limits": "There is no silicon channel, gate metal or fixed charge, and the layer was put at the interface by hand. The potentials have no explicit long-range electrostatics. PET-MAD's energies favour large dipoles more than r²SCAN's do, so it probably exaggerates differences between layers. The slab's free faces can set its gap. The melt's height is fixed by an assumed volume for each oxide, which the added thickness mostly repeats.", "note": "This is one small glass. Its step scatters from glass to glass by 0.6 to 1.2 V, depending on the layer, so only the mean of many is a prediction. A state's shares are of its weight inside VASP's PAW spheres, and another division would give other shares.", "zero_of_the_shifts": "The blank only adds HfO₂ to HfO₂, which should shift nothing, yet its vacuum step lies 0.26 ± 0.05 V from that of the stack with no layer, for an unknown cause. So the zero of these shifts is unsure by about that much, and those from the blank were mostly more negative than the measured ones.", "threshold_shift_of_all_cells_V": {"mean": -0.791, "standard_error": 0.085, "cells": 128, "mean_from_the_stack_with_no_layer": -0.526}, "r2SCAN": {"vacuum_step_hafnia_less_silica_eV": -0.899, "slab_gap_eV": 4.138, "highest_filled_state_shares": {"O": 0.95, "Si": 0.0, "Hf": 0.05, "Yb": 0.0, "Ra": 0.0}, "lowest_empty_state_shares": {"O": 0.31, "Si": 0.05, "Hf": 0.22, "Yb": 0.16, "Ra": 0.26}, "threshold_shift_V": -0.272, "largest_force_left_eV_per_angstrom": 0.278, "dopants": {"Ra": {"effective_coordination_number": 5.54, "oxygen_bond_angstrom": 2.689, "share_of_its_oxygens_on_Si": 0.41, "share_of_its_oxygens_on_Hf": 0.55}, "Yb": {"effective_coordination_number": 5.0, "oxygen_bond_angstrom": 2.184, "share_of_its_oxygens_on_Si": 0.47, "share_of_its_oxygens_on_Hf": 0.6}}, "Si_O_Si_bridges": 43, "oxygens_on_one_Si": 10, "O_O_bonds": 0}, "structure_from_the_learned_potentials": {"cell_angstrom": [10.5, 10.5, 29.0], "elements": "O O O O O Si Si O O O O O O O Si O O Si O O O Si Si Si Si O O Si O O O Si O Si O O O O O O O Si O O O Si O Si O O Si Si O O Si O Si O O Si Si O O O Si O Si O O Si O Si Hf Hf Hf Hf Hf O O O O Hf O O Hf O Hf Hf Hf O O O O Hf O Hf O O O O O O O O O O O O O O O Hf Hf O Hf O Hf O O O Hf O Hf O O O O Hf O Hf O Hf Hf Hf O O O O O O O O O Hf O O Yb O Ra Yb Ra O O Ra O O O O Yb Yb Ra O", "tags": "111011110011111000011110100010110000011011011000010000010010110001100001212121212122212122111222111222212211211212212212111122111111212212212211111111111111111111", "positions_angstrom": [[1.424, 8.63, 13.181], [5.93, 8.795, 14.618], [2.158, 4.661, 10.008], [6.349, 4.383, 5.697], [6.904, 9.116, 9.019], [2.434, 9.595, 12.33], [1.772, 4.983, 11.545], [3.929, 9.553, 13.035], [3.03, 7.819, 6.049], [0.044, 4.913, 8.427], [10.465, 0.465, 9.688], [8.146, 5.928, 11.489], [8.026, 0.425, 10.596], [5.63, 6.466, 12.245], [4.512, 5.599, 13.15], [4.617, 9.996, 6.218], [5.6, 1.878, 5.703], [1.66, 4.864, 8.484], [2.139, 3.711, 7.452], [3.973, 9.718, 15.828], [7.256, 8.384, 11.527], [4.774, 9.937, 14.416], [2.63, 9.766, 9.074], [7.954, 4.515, 5.961], [6.812, 6.805, 11.157], [3.749, 8.804, 8.398], [10.024, 2.492, 7.383], [2.183, 3.877, 5.831], [4.798, 2.482, 10.182], [4.959, 3.397, 7.777], [5.052, 4.135, 13.418], [9.476, 5.68, 12.389], [3.728, 3.622, 5.401], [8.817, 10.15, 6.097], [9.662, 0.844, 5.366], [1.021, 2.878, 5.235], [1.15, 9.013, 8.396], [1.37, 3.522, 12.215], [6.498, 6.685, 9.561], [2.187, 6.271, 7.889], [0.41, 5.871, 11.625], [10.477, 2.879, 12.8], [5.723, 0.973, 8.176], [9.311, 8.676, 9.936], [2.577, 9.443, 10.7], [6.803, 7.678, 8.248], [1.872, 5.429, 5.422], [10.202, 9.527, 8.88], [5.679, 7.827, 7.079], [1.81, 0.547, 12.656], [5.149, 3.364, 6.149], [10.038, 2.383, 5.755], [9.385, 9.998, 7.599], [8.171, 4.303, 7.577], [5.798, 0.552, 6.594], [3.154, 0.839, 8.805], [9.48, 3.697, 8.325], [8.848, 3.365, 5.215], [9.403, 6.586, 13.712], [4.233, 8.568, 6.884], [7.846, 9.337, 10.302], [9.146, 2.875, 9.72], [7.244, 10.468, 6.214], [8.555, 5.945, 5.445], [9.135, 7.288, 6.164], [9.826, 1.69, 11.921], [4.577, 1.984, 8.73], [8.223, 7.359, 7.523], [0.26, 7.228, 6.342], [1.817, 6.752, 6.377], [8.934, 8.699, 5.363], [9.349, 1.395, 10.395], [0.921, 1.546, 23.349], [5.109, 5.151, 19.611], [3.516, 3.297, 22.264], [10.195, 8.417, 19.625], [8.764, 6.797, 22.241], [6.203, 3.325, 20.096], [2.399, 5.045, 21.968], [6.486, 4.905, 18.032], [7.644, 5.048, 21.956], [2.399, 2.98, 18.333], [4.886, 3.301, 23.737], [7.328, 10.291, 23.774], [6.18, 1.545, 23.36], [9.409, 10.309, 19.941], [3.516, 6.798, 22.261], [7.621, 3.377, 18.709], [8.762, 10.296, 22.24], [2.073, 3.294, 23.785], [9.414, 4.114, 12.88], [3.856, 8.61, 18.14], [3.778, 1.381, 17.951], [6.181, 5.046, 23.357], [10.131, 3.296, 23.716], [0.925, 5.044, 23.351], [1.277, 1.228, 18.292], [3.079, 5.571, 12.296], [1.088, 5.587, 14.89], [4.926, 1.553, 21.778], [4.926, 8.547, 21.777], [7.33, 6.797, 23.772], [2.071, 6.797, 23.777], [3.72, 3.422, 19.784], [7.645, 8.546, 21.953], [10.173, 1.55, 21.759], [6.277, 6.81, 19.795], [9.016, 3.316, 20.192], [10.174, 8.55, 21.761], [1.523, 5.092, 17.969], [1.266, 10.026, 15.894], [6.182, 8.544, 23.356], [5.25, 8.731, 19.671], [7.329, 3.298, 23.774], [0.925, 8.548, 23.348], [3.871, 10.325, 20.167], [3.514, 10.3, 22.26], [4.885, 10.3, 23.732], [1.398, 8.938, 18.644], [2.07, 10.297, 23.781], [2.662, 5.417, 16.021], [8.953, 6.747, 20.101], [5.138, 1.454, 19.601], [6.366, 8.362, 17.864], [10.132, 6.798, 23.715], [4.885, 6.798, 23.737], [3.727, 6.729, 20.124], [2.536, 10.18, 17.44], [9.348, 9.145, 14.731], [2.455, 7.069, 18.569], [0.981, 3.308, 19.775], [10.427, 5.07, 19.664], [8.762, 3.297, 22.241], [10.238, 1.655, 19.585], [2.398, 1.549, 21.966], [10.173, 5.045, 21.763], [4.071, 5.878, 17.648], [2.4, 8.55, 21.967], [4.924, 5.051, 21.778], [6.439, 1.958, 17.917], [10.129, 10.302, 23.714], [7.644, 1.546, 21.962], [2.189, 7.366, 16.48], [7.66, 6.749, 18.212], [2.769, 3.431, 16.352], [9.026, 5.013, 18.18], [0.677, 7.739, 14.931], [4.153, 6.209, 14.665], [3.914, 2.121, 12.304], [0.363, 0.126, 14.151], [5.282, 2.954, 15.83], [7.308, 6.747, 16.082], [0.974, 6.769, 19.911], [9.718, 4.143, 15.828], [0.107, 2.237, 14.264], [6.375, 10.377, 19.612], [5.362, 0.916, 14.284], [9.19, 8.1, 17.926], [4.968, 7.705, 16.384], [7.781, 7.822, 14.357], [7.97, 10.34, 17.166], [9.147, 2.12, 17.954]]}, "structure_after_r2SCAN": {"cell_angstrom": [10.5, 10.5, 29.0], "elements": "O O O O O Si Si O O O O O O O Si O O Si O O O Si Si Si Si O O Si O O O Si O Si O O O O O O O Si O O O Si O Si O O Si Si O O Si O Si O O Si Si O O O Si O Si O O Si O Si Hf Hf Hf Hf Hf O O O O Hf O O Hf O Hf Hf Hf O O O O Hf O Hf O O O O O O O O O O O O O O O Hf Hf O Hf O Hf O O O Hf O Hf O O O O Hf O Hf O Hf Hf Hf O O O O O O O O O Hf O O Yb O Ra Yb Ra O O Ra O O O O Yb Yb Ra O", "tags": "111011110011111000011110100010110000011011011000010000010010110001100001212121212122212122111222111222212211211212212212111122111111212212212211111111111111111111", "positions_angstrom": [[1.42, 8.755, 13.14], [5.846, 8.859, 14.475], [2.204, 4.662, 9.976], [6.349, 4.383, 5.697], [6.928, 9.137, 8.981], [2.39, 9.737, 12.282], [1.792, 5.069, 11.484], [3.915, 9.783, 12.905], [3.03, 7.819, 6.049], [0.044, 4.913, 8.427], [10.454, 0.478, 9.68], [8.15, 6.038, 11.254], [8.033, 0.465, 10.604], [5.618, 6.621, 12.198], [4.535, 5.699, 13.078], [4.617, 9.996, 6.218], [5.6, 1.878, 5.703], [1.66, 4.864, 8.484], [2.139, 3.711, 7.452], [3.901, 9.9, 15.637], [7.226, 8.458, 11.493], [4.789, 10.096, 14.278], [2.625, 9.792, 9.043], [7.954, 4.515, 5.961], [6.772, 6.881, 11.09], [3.749, 8.804, 8.398], [10.024, 2.492, 7.383], [2.183, 3.877, 5.831], [4.765, 2.478, 10.168], [4.959, 3.397, 7.777], [5.229, 4.298, 13.296], [9.492, 5.864, 12.154], [3.728, 3.622, 5.401], [8.817, 10.15, 6.097], [9.662, 0.844, 5.366], [1.021, 2.878, 5.235], [1.15, 9.013, 8.396], [1.35, 3.649, 12.193], [6.392, 6.723, 9.518], [2.187, 6.271, 7.889], [0.458, 6.004, 11.442], [10.432, 3.052, 12.737], [5.723, 0.973, 8.176], [9.303, 8.696, 9.941], [2.532, 9.517, 10.658], [6.803, 7.678, 8.248], [1.872, 5.429, 5.422], [10.202, 9.527, 8.88], [5.679, 7.827, 7.079], [1.746, 0.693, 12.569], [5.149, 3.364, 6.149], [10.038, 2.383, 5.755], [9.385, 9.998, 7.599], [8.171, 4.303, 7.577], [5.798, 0.552, 6.594], [3.141, 0.855, 8.707], [9.48, 3.697, 8.325], [8.848, 3.365, 5.215], [9.361, 6.833, 13.416], [4.233, 8.568, 6.884], [7.843, 9.389, 10.278], [9.15, 2.892, 9.711], [7.244, 10.468, 6.214], [8.555, 5.945, 5.445], [9.135, 7.288, 6.164], [9.835, 1.778, 11.915], [4.559, 1.98, 8.721], [8.223, 7.359, 7.523], [0.26, 7.228, 6.342], [1.817, 6.752, 6.377], [8.934, 8.699, 5.363], [9.362, 1.425, 10.401], [0.961, 1.773, 23.044], [5.14, 5.37, 19.308], [3.555, 3.523, 21.959], [10.191, 8.64, 19.338], [8.804, 7.023, 21.936], [6.237, 3.576, 19.841], [2.439, 5.272, 21.664], [6.517, 5.102, 17.724], [7.684, 5.274, 21.652], [2.415, 3.136, 18.091], [4.926, 3.527, 23.433], [7.368, 10.517, 23.469], [6.22, 1.771, 23.056], [9.415, 10.519, 19.664], [3.556, 7.025, 21.957], [7.644, 3.589, 18.459], [8.802, 10.523, 21.935], [2.112, 3.52, 23.48], [9.385, 4.297, 12.636], [3.85, 8.821, 17.941], [3.795, 1.585, 17.705], [6.221, 5.273, 23.053], [10.17, 3.522, 23.411], [0.965, 5.27, 23.046], [1.316, 1.388, 18.094], [3.107, 5.618, 12.229], [0.882, 5.846, 14.881], [4.965, 1.779, 21.474], [4.966, 8.773, 21.472], [7.369, 7.023, 23.467], [2.111, 7.023, 23.473], [3.751, 3.616, 19.51], [7.685, 8.772, 21.648], [10.213, 1.776, 21.454], [6.312, 6.995, 19.513], [9.047, 3.537, 19.914], [10.213, 8.777, 21.456], [1.548, 5.344, 17.794], [1.206, 10.185, 15.753], [6.222, 8.77, 23.051], [5.29, 8.912, 19.387], [7.369, 3.524, 23.469], [0.964, 8.774, 23.044], [3.9, 10.545, 19.883], [3.554, 10.526, 21.956], [4.925, 10.526, 23.428], [1.408, 9.129, 18.415], [2.11, 10.524, 23.477], [2.504, 5.567, 15.882], [8.96, 6.992, 19.807], [5.172, 1.662, 19.32], [6.331, 8.462, 17.538], [10.172, 7.024, 23.41], [4.925, 7.024, 23.432], [3.769, 6.962, 19.873], [2.542, 10.372, 17.248], [9.289, 9.402, 14.531], [2.462, 7.278, 18.382], [0.979, 3.501, 19.471], [10.467, 5.276, 19.368], [8.802, 3.524, 21.936], [10.231, 1.861, 19.274], [2.437, 1.775, 21.661], [10.213, 5.271, 21.458], [4.055, 6.038, 17.465], [2.44, 8.777, 21.663], [4.963, 5.278, 21.473], [6.444, 2.168, 17.723], [10.169, 10.529, 23.41], [7.684, 1.772, 21.658], [2.288, 7.588, 16.289], [7.711, 6.948, 17.918], [2.714, 3.604, 16.137], [9.058, 5.229, 17.928], [0.601, 8.012, 14.921], [4.094, 6.278, 14.566], [3.898, 2.259, 12.34], [0.288, 0.396, 14.051], [5.264, 3.188, 15.686], [7.615, 6.856, 15.799], [0.961, 6.996, 19.675], [9.191, 4.6, 15.427], [-0.019, 2.503, 14.238], [6.383, 10.548, 19.314], [5.497, 1.02, 14.204], [9.243, 8.3, 17.616], [4.784, 7.865, 16.176], [7.759, 8.056, 14.096], [7.875, 10.549, 16.914], [9.138, 2.318, 17.689]]}, "run_times": ["melt and quench of 2 cells with the learned potential PET-MAD, 64 runs (162 atoms): 2,057 to 6,083 s each on 4 vCPUs (AMD EPYC, Intel Xeon).", "r²SCAN relaxation in VASP, 128 runs (162 atoms): 1,213 to 7,098 s each on 16 vCPUs (AMD EPYC, Intel Xeon).", "HSE06 single point in VASP, 4 runs (162 atoms): 1,849 to 2,240 s each on 16 vCPUs (AMD EPYC, Intel Xeon)."]}